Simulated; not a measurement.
{"formula": "Ni5Cu7", "space_group": "C2/m", "property": "orbital make-up of the electronic states", "method": {"name": "r²SCAN, with Löwdin's projections of the states", "program": "our DFT code", "known_error": "In our tests on 61 crystals, our DFT code and VASP agreed within 0.05 eV on a centre and 1 point on a share nine times in ten, but another choice of orbitals often changes a share by 10 to 60% of itself, and typically moves a centre by 0.1 eV, or by 0.3 for an early metal's d and 0.7 for a metal's p."}, "notes": ["Our DFT code projects the states on free atoms' orbitals, made orthogonal by Löwdin's method, and our own script averages over energy, so counts and shares are approximate.", "A shell's centre is the mean energy of the middle 80% of its filled states, over all its element's atoms, and its marks are the means around their 10% and 90% points. Its count includes its share of the bonds, so a formally empty shell has one too.", "Energies are from the Fermi level, and states are counted down to −12 eV. A shell may have gaps between its marks, so its centre is a mean and needn't be a level. Weight in a distant band can pull a mark far out, and the centre too.", "Densities of states are of both spins, and are converged to about 5%, except beside narrow peaks and in dips. Those at the Fermi level are averaged over about 0.1 eV, so beside a steep edge they take in its tail.", "The rest of the states lies in shells that aren't named, such as most elements' outer s, or in no orbital, as between the atoms. Most metals' empty p shells aren't projected on, so their neighbours' counts and shares take in part of that weight.", "The remaining notes are on the crystal's structure and ground state.", "r²SCAN can give a metal moments that are too large, or that the real one lacks, and can choose the wrong order."], "caution": "The crystal's structure or ground state is in some doubt; see the notes after the results.", "values": {"filled_shells": {"Ni 3d": {"electrons_per_atom": 8.9, "centre_eV": -1.71, "lower_mark_eV": -3.9, "upper_mark_eV": -0.5}, "Cu 3d": {"electrons_per_atom": 9.8, "centre_eV": -3.0, "lower_mark_eV": -4.5, "upper_mark_eV": -1.4}}, "states_at_the_fermi_level_per_eV_per_atom": 0.7, "mean_states_per_eV_per_atom_in_ranges_from_the_fermi_level": {"−1.5 to 0 eV": 1.74, "−0.3 to 0 eV": 0.86, "0 to 0.3 eV": 0.62, "0 to 1.5 eV": 0.38}, "shares_at_the_fermi_level_percent": {"Ni 3d": 72, "Cu 3d": 12, "the rest": 16}, "states_at_the_fermi_level_per_eV_per_atom_of_its_element": {"Ni 3d": 1.21, "Cu 3d": 0.15}}, "structure": {"cell": {"a": 10.601, "b": 3.519, "c": 7.902, "beta": 116.66}, "sites": [["Ni", "2a", 0, 0, 0], ["Ni", "4i", 0.1711, 0, 0.5034], ["Ni", "4i", 0.2488, 0, 0.2528], ["Cu", "2d", 0, 0.5, 0.5], ["Cu", "4i", 0.0831, 0, 0.748], ["Cu", "4i", 0.3333, 0, 0.9994], ["Cu", "4i", 0.4165, 0, 0.7502]], "relaxed_in": "r²SCAN", "starting_structure": "a calculated one from the Alexandria database"}, "ground_state": {"method": "r²SCAN", "program": "our DFT code", "energy_above_hull_meV_per_atom": 48, "magnetic_order": "antiferromagnetic", "kind_of_order_is_decided_in_this_method": false}, "notes_on_the_results": {"notes": ["Within 1.5 eV of the Fermi level the density of states, per eV and atom and averaged over about 0.1 eV, is highest (2.53) at −0.85 eV. Within 1.5 eV of the Fermi level it is lowest (0.28) at +1.40 eV.", "The remaining notes are on the crystal's structure and ground state.", "Another structure of this formula, one from Alexandria in space group Cmmm, lies 7 meV per atom below the crystal.", "The magnetic order is undecided, since the lowest states are too close to rank with confidence."]}, "run_times": {"this_property": ["Our DFT code, r²SCAN single point with density of states (24 atoms, 400 k-points, 2,527-point k-mesh for the density of states, spin-polarised): 26 min on 16 vCPUs (Intel Xeon)."]}}